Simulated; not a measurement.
{"formula": "Cs2In2(Te4O10)(TeO3)2", "space_group": "P-1", "property": "the band gap in LAK, TASK, mTASK or HLE17, semilocal stand-ins for a hybrid", "method": {"name": "a meta-GGA made for gaps, starting from the crystal as relaxed in r²SCAN", "program": "VASP 6.6.1", "settings": {"functional": "LAK"}, "run_in": "LAK", "in_general": "Each meta-GGA is self-consistent on the ground state's structure and magnetic order, without spin–orbit coupling. Against measured gaps, our mean signed errors for s–p semiconductors and for insulators over 4.5 eV were: TASK +0.1 and −0.5 eV, mTASK +0.4 and +0.5, LAK −0.2 and −2.4, HLE17 −0.3 and −1.7, and r²SCAN −0.6 and −2.5. All were low for oxides with empty d shells, and TASK averaged −0.7 in oxides and fluorides. VASP gives the levels, and our own scripts find the band edges. Any check in GPAW calls Libxc through a wrapper of our own for LAK and HLE17, and makes some of its PAW files afresh."}, "structure": {"cell": {"a": 5.831, "b": 7.849, "c": 11.349, "alpha": 79.27, "beta": 89.44, "gamma": 70.03}, "sites": [["Cs", "2i", 0.1743, 0.6128, 0.3385], ["In", "1a", 0, 0, 0], ["In", "1f", 0.5, 0, 0.5], ["Te", "2i", 0.0721, 0.8276, 0.6524], ["Te", "2i", 0.2191, 0.5136, 0.9206], ["Te", "2i", 0.4856, 0.0227, 0.1655], ["O", "2i", 0.1108, 0.4708, 0.1016], ["O", "2i", 0.1683, 0.222, 0.4278], ["O", "2i", 0.1724, 0.7611, 0.9194], ["O", "2i", 0.2278, 0.5778, 0.7341], ["O", "2i", 0.2413, 0.127, 0.9025], ["O", "2i", 0.2761, 0.8928, 0.1477], ["O", "2i", 0.2884, 0.8168, 0.5296], ["O", "2i", 0.4076, 0.0775, 0.6733]], "relaxed_in": "r²SCAN", "starting_structure": "a measured one from the Crystallography Open Database"}, "values": {"band_gap_in_LAK_in_eV": 3.69, "excess_of_the_least_direct_gap_over_the_band_gap_in_LAK_in_eV": 0.05}, "notes_on_the_results": {"notes": ["Band gap in LAK, by VASP, on the structure that r²SCAN gave: 3.69 eV, indirect, from a point near k = (0.21, 0.53, 0.45) to a point near k = (0.5, 0.3, 0.33). The least direct gap is 3.74 eV, at a point near k = (0.43, 0.62, 0.53). Here k is in the reciprocal axes of the conventional cell.", "Band gap in r²SCAN itself, by our DFT code in the ground state: 3.55 eV, indirect, from a point near k = (0.22, 0.54, 0.47) to a point near k = (0.5, 0.3, 0.33)."]}, "run_times": {"this_calculation": ["VASP, LAK ground state and band-edge search (26 atoms, 24 k-points): 45 min on 16 vCPUs (AMD EPYC)."]}}